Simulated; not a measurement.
{"formula": "C16H14N4O2S", "space_group": "P-1", "property": "electric field gradients and quadrupole couplings", "method": {"name": "r²SCAN+rVV10", "program": "dft", "known_error": "In our tests on 74 crystals, 83 quadrupole couplings of various elements lay typically 10% from the measured ones, and within 25% four times in five, though small ones can be far off."}, "notes": ["The gradients are for atoms at rest. Vzz is the tensor's principal value of largest size. A coupling is the size of eQVzz/h, for the isotope's tabulated quadrupole moment Q (Stone, IAEA, INDC(NDS)-0833, 2021). A site's number counts its element's sites in the structure's order.", "Our tests had no ²H, and no ¹⁴N in a molecule. Where water or a CH₃, NH₃ or NH₄ group turns, a measured coupling is an average, and can be far smaller.", "The remaining notes are on the crystal's structure and ground state.", "In a crystal of molecules, the gap in r²SCAN+rVV10 was typically 35 to 45% narrower than by G₀W₀ in our tests."], "caution": "Some of these results are doubtful; see the notes after them.", "values": {"sites": {"C1": {"Vzz_1e21_V_per_m2": 0.86, "asymmetry": 0.46}, "C2": {"Vzz_1e21_V_per_m2": 4.34, "asymmetry": 0.18}, "C3": {"Vzz_1e21_V_per_m2": 2.5, "asymmetry": 0.35}, "C4": {"Vzz_1e21_V_per_m2": 3.42, "asymmetry": 0.15}, "C5": {"Vzz_1e21_V_per_m2": -1.39, "asymmetry": 0.52}, "C6": {"Vzz_1e21_V_per_m2": -2.76, "asymmetry": 0.27}, "C7": {"Vzz_1e21_V_per_m2": 2.53, "asymmetry": 0.11}, "C8": {"Vzz_1e21_V_per_m2": 2.87, "asymmetry": 0.16}, "C9": {"Vzz_1e21_V_per_m2": 2.31, "asymmetry": 0.72}, "C10": {"Vzz_1e21_V_per_m2": 2.27, "asymmetry": 0.21}, "C11": {"Vzz_1e21_V_per_m2": 2.91, "asymmetry": 0.19}, "C12": {"Vzz_1e21_V_per_m2": 2.8, "asymmetry": 0.16}, "C13": {"Vzz_1e21_V_per_m2": 2.96, "asymmetry": 0.14}, "C14": {"Vzz_1e21_V_per_m2": 3.02, "asymmetry": 0.1}, "C15": {"Vzz_1e21_V_per_m2": 3.07, "asymmetry": 0.3}, "C16": {"Vzz_1e21_V_per_m2": -1.57, "asymmetry": 0.48}, "H1": {"Vzz_1e21_V_per_m2": 2.77, "asymmetry": 0.04, "isotope": "2H", "quadrupole_coupling_size_MHz": 0.192, "highest_NQR_line_MHz": 0.146}, "H2": {"Vzz_1e21_V_per_m2": 2.62, "asymmetry": 0.09, "isotope": "2H", "quadrupole_coupling_size_MHz": 0.181, "highest_NQR_line_MHz": 0.14}, "H3": {"Vzz_1e21_V_per_m2": 2.68, "asymmetry": 0.08, "isotope": "2H", "quadrupole_coupling_size_MHz": 0.185, "highest_NQR_line_MHz": 0.143}, "H4": {"Vzz_1e21_V_per_m2": 2.81, "asymmetry": 0.05, "isotope": "2H", "quadrupole_coupling_size_MHz": 0.194, "highest_NQR_line_MHz": 0.148}, "H5": {"Vzz_1e21_V_per_m2": 2.91, "asymmetry": 0.07, "isotope": "2H", "quadrupole_coupling_size_MHz": 0.201, "highest_NQR_line_MHz": 0.155}, "H6": {"Vzz_1e21_V_per_m2": 2.63, "asymmetry": 0.07, "isotope": "2H", "quadrupole_coupling_size_MHz": 0.182, "highest_NQR_line_MHz": 0.14}, "H7": {"Vzz_1e21_V_per_m2": 2.77, "asymmetry": 0.03, "isotope": "2H", "quadrupole_coupling_size_MHz": 0.192, "highest_NQR_line_MHz": 0.145}, "H8": {"Vzz_1e21_V_per_m2": 2.9, "asymmetry": 0.04, "isotope": "2H", "quadrupole_coupling_size_MHz": 0.201, "highest_NQR_line_MHz": 0.153}, "H9": {"Vzz_1e21_V_per_m2": 2.9, "asymmetry": 0.07, "isotope": "2H", "quadrupole_coupling_size_MHz": 0.201, "highest_NQR_line_MHz": 0.154}, "H10": {"Vzz_1e21_V_per_m2": 2.9, "asymmetry": 0.06, "isotope": "2H", "quadrupole_coupling_size_MHz": 0.201, "highest_NQR_line_MHz": 0.153}, "H11": {"Vzz_1e21_V_per_m2": 2.9, "asymmetry": 0.07, "isotope": "2H", "quadrupole_coupling_size_MHz": 0.2, "highest_NQR_line_MHz": 0.154}, "H12": {"Vzz_1e21_V_per_m2": 2.9, "asymmetry": 0.06, "isotope": "2H", "quadrupole_coupling_size_MHz": 0.201, "highest_NQR_line_MHz": 0.154}, "H13": {"Vzz_1e21_V_per_m2": 2.87, "asymmetry": 0.05, "isotope": "2H", "quadrupole_coupling_size_MHz": 0.198, "highest_NQR_line_MHz": 0.151}, "H14": {"Vzz_1e21_V_per_m2": 2.8, "asymmetry": 0.06, "isotope": "2H", "quadrupole_coupling_size_MHz": 0.194, "highest_NQR_line_MHz": 0.148}, "O1": {"Vzz_1e21_V_per_m2": 11.3, "asymmetry": 0.18, "isotope": "17O", "quadrupole_coupling_size_MHz": 7.01, "highest_NQR_line_MHz": 2.09}, "O2": {"Vzz_1e21_V_per_m2": 11.7, "asymmetry": 0.13, "isotope": "17O", "quadrupole_coupling_size_MHz": 7.27, "highest_NQR_line_MHz": 2.17}, "N1": {"Vzz_1e21_V_per_m2": 8.48, "asymmetry": 0.96, "Vzz_axis": "at 47° to its shortest bond (to N)", "isotope": "14N", "quadrupole_coupling_size_MHz": 4.19, "highest_NQR_line_MHz": 4.15}, "N2": {"Vzz_1e21_V_per_m2": -9.5, "asymmetry": 0.17, "Vzz_axis": "at 65° to its shortest bond (to N)", "isotope": "14N", "quadrupole_coupling_size_MHz": 4.69, "highest_NQR_line_MHz": 3.72}, "N3": {"Vzz_1e21_V_per_m2": -5.8, "asymmetry": 0.37, "Vzz_axis": "at 89° to its shortest bond (to N)", "isotope": "14N", "quadrupole_coupling_size_MHz": 2.87, "highest_NQR_line_MHz": 2.41}, "N4": {"Vzz_1e21_V_per_m2": -11.7, "asymmetry": 0.09, "Vzz_axis": "at 79° to its shortest bond (to C)", "isotope": "14N", "quadrupole_coupling_size_MHz": 5.76, "highest_NQR_line_MHz": 4.45}, "S": {"Vzz_1e21_V_per_m2": 4.13, "asymmetry": 0.12, "isotope": "33S", "quadrupole_coupling_size_MHz": 6.92, "highest_NQR_line_MHz": 3.47}}}, "structure": {"cell": {"a": 6.71, "b": 7.667, "c": 14.021, "alpha": 97.39, "beta": 101.31, "gamma": 98.54}, "sites": [["C", "2i", 0.1147, 0.2066, 0.474], ["C", "2i", 0.1191, 0.8916, 0.1704], ["C", "2i", 0.2008, 0.3486, 0.3333], ["C", "2i", 0.1929, 0.3672, 0.4326], ["C", "2i", 0.2594, 0.5478, 0.0448], ["C", "2i", 0.2734, 0.4955, 0.2936], ["C", "2i", 0.2565, 0.5362, 0.4908], ["C", "2i", 0.2512, 0.5144, 0.8673], ["C", "2i", 0.265, 0.6269, 0.9563], ["C", "2i", 0.2797, 0.6248, 0.1418], ["C", "2i", 0.2582, 0.5848, 0.7817], ["C", "2i", 0.2886, 0.8116, 0.9571], ["C", "2i", 0.2806, 0.7685, 0.7829], ["C", "2i", 0.2965, 0.8813, 0.871], ["C", "2i", 0.3323, 0.6836, 0.4522], ["C", "2i", 0.3437, 0.6627, 0.3537], ["H", "2i", 0.035, 0.8632, 0.5709], ["H", "2i", 0.023, 0.8283, 0.0988], ["H", "2i", 0.0282, 0.8771, 0.2266], ["H", "2i", 0.0994, 0.2417, 0.5497], ["H", "2i", 0.1462, 0.2207, 0.286], ["H", "2i", 0.1727, 0.0318, 0.1683], ["H", "2i", 0.2201, 0.1108, 0.4725], ["H", "2i", 0.2397, 0.372, 0.8664], ["H", "2i", 0.2487, 0.5524, 0.5679], ["H", "2i", 0.2479, 0.4941, 0.7141], ["H", "2i", 0.3034, 0.9026, 0.0249], ["H", "2i", 0.2878, 0.8236, 0.716], ["H", "2i", 0.3163, 1.0249, 0.8732], ["H", "2i", 0.3853, 0.8132, 0.4985], ["O", "2i", 0.3469, 0.1845, 0.7099], ["O", "2i", 0.4208, 1.0064, 0.3508], ["N", "2i", 0.2419, 0.3282, 0.1307], ["N", "2i", 0.2348, 0.3668, 0.043], ["N", "2i", 0.2679, 0.4843, 0.1927], ["N", "2i", 0.2995, 0.8001, 0.1887], ["S", "2i", 0.4499, 0.8394, 0.3011]], "relaxed_in": "r²SCAN+rVV10", "starting_structure": "a measured one from the Crystallography Open Database"}, "ground_state": {"method": "r²SCAN+rVV10", "program": "dft", "energy_above_hull_meV_per_atom": 274, "magnetic_order": "none"}, "notes_on_the_results": {"notes": ["By Löwdin's projections, N1's p orbital along the axis of Vzz holds 0.91 electrons, and the two across it 1.33 each on average; N2's p orbital along the axis of Vzz holds 1.55 electrons, and the two across it 1.09 each on average; N4's p orbital along the axis of Vzz holds 1.71 electrons, and the two across it 1.19 each on average. These counts move charge from anions to cations, so they compare only between sites with like neighbours, and to about 0.03 electron. In our tests such counts followed large changes of a gradient, but not always those of about 10%.", "Where the asymmetry is near 1, Vzz's sign and axis say little.", "The remaining notes are on the crystal's structure and ground state.", "Its volume ends 7% smaller and its cell's a ends 6% shorter than in the measured structure from which it began. The calculation leaves out thermal and zero-point expansion."]}, "run_times": {"this_property": ["r²SCAN+rVV10 single point with electric field gradients (74 atoms, 72 k-points): 45 s on 16 vCPUs (Intel Xeon).", "r²SCAN+rVV10 single point (74 atoms, 72 k-points): 73 s on 16 vCPUs (Intel Xeon).", "Together these used 31 vCPU-minutes."]}}